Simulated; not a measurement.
{"formula": "C14H8Br2O2", "space_group": "P2_12_12", "property": "Bader charges", "method": {"name": "r²SCAN+rVV10, with Bader's analysis of the density", "program": "our DFT code", "known_error": "In our tests on over 100 crystals, our DFT code's and VASP's mean charges of an element differed by 0.01 e in the median, and by about 0.3 e at most, in perchlorates, where our DFT code's match a calculation with all the electrons."}, "notes": ["Sites are numbered by element in the order of the structure's list, and are given only where an element's atoms differ by 0.05 e or more.", "A Bader charge is not an oxidation state: in a salt it's usually smaller, and in an alloy it also counts how the atoms share the space.", "Our own script averages the atoms' charges, and gives any maximum of the density on a bond between two like atoms of a non-metal or metalloid to those atoms.", "The remaining notes are on the crystal's structure and ground state.", "In a crystal of molecules, the gap in r²SCAN+rVV10 was typically 35 to 45% narrower than by G₀W₀ in our tests."], "structure": {"cell": {"a": 5.82, "b": 26.163, "c": 3.833}, "sites": [["C", "4c", 0.006, 0.12, 0.4877], ["C", "4c", 0.0504, 0.9728, 0.4033], ["C", "4c", 0.0713, 0.6033, 0.187], ["C", "4c", 0.087, 0.0701, 0.5357], ["C", "4c", 0.1349, 0.1615, 0.5971], ["C", "4c", 0.1536, 0.6523, 0.2451], ["C", "4c", 0.2028, 0.5622, 0.2964], ["H", "4c", 0.0905, 0.4033, 0.056], ["H", "4c", 0.0733, 0.2001, 0.5582], ["H", "4c", 0.1581, 0.8739, 0.3606], ["H", "4c", 0.1412, 0.5239, 0.2484], ["O", "4c", 0.2338, 0.9674, 0.2523], ["Br", "4c", 0.0303, 0.2917, 0.0995]], "relaxed_in": "r²SCAN+rVV10", "starting_structure": "a measured one from the Crystallography Open Database"}, "values": {"mean_charges_e": {"C": 0.12, "H": 0.1, "O": -1.16, "Br": -0.08}, "charges_of_unlike_sites_e": {"C1": -0.02, "C2": 0.99, "C3": 0.03, "C4": -0.02, "C5": 0.02, "C6": -0.13, "C7": -0.01}, "mean_basin_volumes_Å3": {"C": 10.0, "H": 5.9, "O": 17.0, "Br": 35.4}}, "ground_state": {"method": "r²SCAN+rVV10", "program": "our DFT code", "energy_above_hull_meV_per_atom": 268, "magnetic_order": "none"}, "notes_on_the_results": {"notes": ["The remaining notes are on the crystal's structure and ground state.", "Its volume ends 7% smaller than in the measured structure from which it began. The calculation leaves out thermal and zero-point expansion."]}, "run_times": {"this_property": ["Our DFT code, r²SCAN+rVV10 single point with Bader charges (52 atoms, 70 k-points): 30 s on 16 vCPUs (Intel Xeon)."]}}